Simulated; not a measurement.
{"formula": "KPtPaS3", "space_group": "Cmcm", "property": "electric field gradients and quadrupole couplings", "method": {"name": "r²SCAN", "program": "dft", "known_error": "In our tests on 74 crystals, 83 quadrupole couplings of various elements lay typically 10% from the measured ones, and within 25% four times in five, though small ones can be far off."}, "notes": ["The gradients are for atoms at rest. Vzz is the tensor's principal value of largest size. A coupling is the size of eQVzz/h, for the isotope's tabulated quadrupole moment Q (Stone, IAEA, INDC(NDS)-0833, 2021). A site's number counts its element's sites in the structure's order.", "Spin–orbit coupling is left out, which can move the gradients at and beside Pt and Pa. In our tests it moved some heavy elements' by next to nothing, and Bi's in Bi₂Se₃ by over half.", "The remaining notes are on the crystal's structure and ground state.", "Few compounds of Pa have been made, so a missing competing phase is likelier than usual.", "The ground state's two gaps alone don't show whether spin–orbit coupling has inverted the bands.", "With spin–orbit coupling a gap in r²SCAN is usually too narrow, unless the bands are inverted, so it needn't be nearer the real one than the gap without."], "values": {"sites": {"K": {"Vzz_1e21_V_per_m2": -0.76, "asymmetry": 0.52, "Vzz_axis": "along b", "isotope": "39K", "quadrupole_coupling_size_MHz": 1.11, "highest_NQR_line_MHz": 0.582}, "Pt": {"Vzz_1e21_V_per_m2": null}, "Pa": {"Vzz_1e21_V_per_m2": null}, "S1": {"Vzz_1e21_V_per_m2": 7.48, "asymmetry": 0.66, "isotope": "33S", "quadrupole_coupling_size_MHz": 12.6, "highest_NQR_line_MHz": 6.71}, "S2": {"Vzz_1e21_V_per_m2": 7.71, "asymmetry": 0.12, "isotope": "33S", "quadrupole_coupling_size_MHz": 12.9, "highest_NQR_line_MHz": 6.48}}}, "structure": {"cell": {"a": 3.979, "b": 14.085, "c": 10.113}, "sites": [["K", "4c", 0, 0.2529, 0.25], ["Pt", "4c", 0, 0.5319, 0.25], ["Pa", "4a", 0, 0, 0], ["S", "4c", 0, 0.9322, 0.25], ["S", "8f", 0, 0.3734, 0.5519]], "relaxed_in": "r²SCAN", "starting_structure": "a calculated one from the Alexandria database"}, "ground_state": {"method": "r²SCAN", "program": "dft", "energy_above_hull_meV_per_atom": 23, "magnetic_order": "none"}, "notes_on_the_results": {"notes": ["In 10²¹ V/m², Vzz comes out as +4.88 (asymmetry 0.09) at Pt. That isn't given as a value, since it's what is left of large parts that cancel, on which our codes have disagreed.", "In 10²¹ V/m², Vzz comes out as +22.8 (asymmetry 0.22) at Pa. That isn't given as a value, since the f shell may be partly filled, and this calculation can't be relied on for which of its orbitals are filled.", "The remaining notes are on the crystal's structure and ground state.", "At its size, the gap in r²SCAN is typically 20 to 40% too narrow, by our tests, and can be under half the real one."]}, "run_times": {"this_property": ["r²SCAN single point with electric field gradients (12 atoms, 144 k-points): 44 s on 4 vCPUs (Intel Xeon)."]}}